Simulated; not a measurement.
{"material": "amorphous SiO₂/largely crystalline HfO₂ with an oxide layer of 75% Na and 25% Mo", "family": "dipole layers between amorphous silica and largely crystalline hafnia", "design": {"dopant": "Na", "codopant": "Mo", "share": 25}, "added_cations_1e14_per_cm2": {"Mo": 1.81, "Na": 5.44}, "method": "Learned potentials made this structure. NEP89 quenched the two films, and PET-MAD relaxed them, and then, with every mass set to 25 u, melted the middle of the stack at 5000 K, held it at 3200 K for 4.5 ps, cooled it to 1400 K in 9 ps and then to 100 K, and relaxed it. r²SCAN at 500 eV (PAW, Γ point, dipole correction) then relaxed it for up to 12 steps, towards 0.12 eV/Å. Atoms tagged 0 stayed where the potentials put them, and those tagged 2 moved as one body. The undoped stacks' and crystalline oxides' values were calculated beforehand in the DFT code, with the same PAW files. A threshold shift is the vacuum step of a blank, which is the same stack with a layer of HfO₂, less this stack's.", "check_against_measurements": "This method missed its check: for six elements, differences between mean shifts were 0.32 V off, where 0.25 was allowed and predicting no change gives 0.44. That supports a large change's direction, and not its size. The other quantities are unchecked. No measured shift was compared for Mo. No measured shift was compared for Na.", "limits": "There is no silicon channel, gate metal or fixed charge, and the layer was put at the interface by hand. The potentials have no explicit long-range electrostatics. PET-MAD's energies favour large dipoles more than r²SCAN's do, so it probably exaggerates differences between layers. The slab's free faces can set its gap. The melt's height is fixed by an assumed volume for each oxide, which the added thickness mostly repeats.", "note": "This is one small glass. Its step scatters from glass to glass by 0.6 to 1.2 V, depending on the layer, so only the mean of many is a prediction. A state's shares are as the DFT code divides it among the atoms, and another division would give other shares.", "zero_of_the_shifts": "The blank only adds HfO₂ to HfO₂, which should shift nothing, yet its vacuum step lies 0.26 ± 0.05 V from that of the stack with no layer, for an unknown cause. So the zero of these shifts is unsure by about that much, and those from the blank were mostly more negative than the measured ones.", "threshold_shift_of_all_cells_V": {"mean": -1.388, "standard_error": 0.07, "cells": 127, "mean_from_the_stack_with_no_layer": -1.122}, "r2SCAN": {"vacuum_step_hafnia_less_silica_eV": -0.567, "slab_gap_eV": 2.599, "highest_filled_state_shares": {"O": 0.94, "Si": 0.0, "Hf": 0.05, "Na": 0.01, "Mo": 0.0}, "lowest_empty_state_shares": {"O": 0.36, "Si": 0.0, "Hf": 0.06, "Na": 0.0, "Mo": 0.58}, "threshold_shift_V": -0.409, "largest_force_left_eV_per_angstrom": 0.112, "dopants": {"Mo": {"effective_coordination_number": 4.32, "oxygen_bond_angstrom": 1.806, "share_of_its_oxygens_on_Si": 0.0, "share_of_its_oxygens_on_Hf": 0.78}, "Na": {"effective_coordination_number": 4.15, "oxygen_bond_angstrom": 2.351, "share_of_its_oxygens_on_Si": 0.68, "share_of_its_oxygens_on_Hf": 0.48}}, "Si_O_Si_bridges": 44, "oxygens_on_one_Si": 8, "O_O_bonds": 0}, "structure_from_the_learned_potentials": {"cell_angstrom": [10.5, 10.5, 29.0], "elements": "O O O O O O Si O Si Si Si O O O O O Si Si Si O O O O O O Si Si Si O O O Si O O O O Si O O O O Si O O O O Si Si O O Si Si O O Si O O O O O Si Si Si Si O O O Si O O O Si O O Hf O O Hf O Hf O O O Hf O Hf O O O O Hf O Hf Hf Hf Hf O O O O O O Hf O O O Hf O Hf O O O O Hf O O Hf Hf O O O Hf O O Hf O Hf O O O Hf Hf O O O Hf Hf O O O O Hf O O Na Na O O Mo Na Na Mo O O Na Na O O O O O", "tags": "10111001101101000101001001100010000101111001000010001111001111100101010121112212222122111221211121121122211112112222121221122112211122122111222111111111111111111", "positions_angstrom": [[7.871, 2.801, 9.75], [5.072, 6.774, 6.545], [5.0, 6.599, 10.096], [8.682, 4.083, 11.807], [1.679, 8.181, 11.811], [7.881, 7.636, 6.208], [1.552, 8.604, 6.55], [6.809, 8.088, 11.011], [3.954, 5.396, 9.926], [4.148, 9.952, 6.383], [8.765, 0.037, 13.123], [2.698, 5.779, 10.853], [2.979, 3.093, 6.452], [3.937, 2.072, 12.43], [3.766, 5.393, 8.275], [9.77, 1.144, 8.64], [4.413, 2.364, 6.684], [6.15, 8.792, 12.396], [8.202, 1.289, 9.043], [4.528, 4.029, 10.67], [1.189, 4.68, 8.034], [5.832, 3.13, 6.376], [2.248, 0.083, 12.365], [2.469, 7.542, 7.415], [9.342, 5.638, 5.487], [1.383, 6.629, 11.375], [3.76, 0.525, 11.929], [9.357, 4.074, 5.933], [6.7, 7.83, 8.4], [0.802, 9.751, 7.414], [0.675, 6.855, 9.914], [0.252, 5.694, 8.895], [4.373, 0.968, 5.836], [9.897, 6.681, 7.895], [2.63, 5.498, 5.952], [7.448, 5.639, 9.973], [3.447, 0.871, 8.837], [8.524, 1.452, 12.321], [0.678, 9.96, 10.112], [8.537, 3.377, 14.16], [0.565, 5.818, 12.417], [7.42, 2.819, 6.656], [1.883, 1.278, 8.654], [6.199, 3.222, 12.674], [0.444, 3.66, 5.846], [4.423, 2.023, 8.272], [1.805, 4.212, 6.577], [0.62, 0.262, 8.653], [7.507, 9.551, 12.892], [3.784, 10.035, 7.975], [9.432, 7.019, 6.354], [6.34, 7.835, 6.822], [5.03, 10.05, 12.275], [9.834, 4.617, 9.635], [6.517, 7.001, 9.83], [4.056, 4.653, 13.269], [8.34, 2.939, 5.247], [7.462, 1.465, 7.589], [5.521, 7.66, 13.31], [3.837, 0.568, 10.337], [6.869, 3.627, 14.157], [8.39, 4.276, 10.215], [4.659, 3.56, 12.258], [3.541, 6.37, 7.0], [8.438, 3.956, 7.332], [7.676, 0.11, 9.906], [2.795, 9.296, 5.678], [9.286, 2.866, 12.749], [5.598, 9.187, 6.258], [10.165, 9.862, 12.522], [0.24, 7.899, 5.811], [1.059, 9.658, 11.688], [7.869, 3.16, 21.734], [0.936, 8.164, 16.818], [2.629, 6.822, 19.663], [2.687, 6.758, 14.79], [7.868, 10.161, 21.735], [4.03, 1.406, 22.232], [8.994, 4.915, 20.001], [1.365, 6.656, 23.327], [7.912, 1.408, 23.692], [10.397, 6.658, 21.933], [10.396, 3.157, 21.935], [8.323, 1.807, 16.051], [2.66, 4.906, 23.703], [1.365, 3.156, 23.327], [3.972, 8.369, 20.146], [0.468, 5.364, 16.307], [0.8, 3.443, 18.93], [7.912, 4.908, 23.69], [6.62, 3.155, 23.321], [8.907, 6.639, 18.043], [9.282, 4.907, 22.219], [2.653, 2.948, 19.54], [5.038, 4.714, 18.143], [7.804, 10.376, 19.42], [0.219, 1.406, 23.747], [1.697, 1.058, 18.892], [8.842, 8.3, 20.089], [5.473, 1.405, 23.753], [3.549, 4.947, 19.939], [9.761, 10.074, 18.429], [1.366, 10.155, 23.327], [0.218, 4.907, 23.749], [2.619, 6.659, 21.745], [6.627, 5.205, 14.286], [10.079, 4.89, 18.194], [6.369, 3.356, 17.894], [7.501, 3.092, 19.541], [10.395, 10.156, 21.936], [0.308, 2.608, 12.952], [3.83, 1.381, 20.167], [5.143, 10.156, 21.94], [6.619, 6.655, 23.32], [2.66, 1.409, 23.704], [5.472, 8.405, 23.752], [2.931, 10.129, 19.622], [9.282, 1.406, 22.22], [9.126, 1.55, 20.035], [2.617, 3.16, 21.744], [7.87, 6.66, 21.734], [7.593, 6.494, 19.64], [3.667, 3.224, 17.954], [2.66, 8.408, 23.701], [4.032, 8.406, 22.23], [7.712, 0.747, 17.514], [4.803, 6.15, 14.552], [5.472, 4.906, 23.752], [7.912, 8.407, 23.689], [4.057, 9.838, 17.923], [10.299, 8.183, 18.616], [10.354, 1.577, 18.35], [0.218, 8.405, 23.749], [5.143, 3.156, 21.94], [5.364, 8.072, 16.084], [6.619, 10.155, 23.322], [9.283, 8.406, 22.219], [5.943, 6.657, 18.432], [6.569, 1.354, 19.822], [6.486, 9.003, 18.694], [5.144, 6.655, 21.938], [4.03, 4.906, 22.231], [2.617, 10.162, 21.745], [0.848, 6.277, 18.999], [9.002, 5.893, 13.385], [1.816, 4.138, 12.975], [8.885, 0.416, 14.663], [6.437, 4.817, 19.93], [1.062, 6.904, 15.56], [8.919, 8.826, 10.102], [0.822, 1.066, 14.527], [5.034, 8.247, 17.762], [3.537, 7.113, 17.896], [8.902, 3.227, 17.863], [6.529, 1.37, 11.29], [5.272, 1.435, 17.654], [1.469, 8.663, 19.622], [4.78, 5.302, 16.268], [6.522, 2.522, 15.263], [10.338, 1.733, 16.403], [10.367, 7.413, 14.457]]}, "structure_after_r2SCAN": {"cell_angstrom": [10.5, 10.5, 29.0], "elements": "O O O O O O Si O Si Si Si O O O O O Si Si Si O O O O O O Si Si Si O O O Si O O O O Si O O O O Si O O O O Si Si O O Si Si O O Si O O O O O Si Si Si Si O O O Si O O O Si O O Hf O O Hf O Hf O O O Hf O Hf O O O O Hf O Hf Hf Hf Hf O O O O O O Hf O O O Hf O Hf O O O O Hf O O Hf Hf O O O Hf O O Hf O Hf O O O Hf Hf O O O Hf Hf O O O O Hf O O Na Na O O Mo Na Na Mo O O Na Na O O O O O", "tags": "10111001101101000101001001100010000101111001000010001111001111100101010121112212222122111221211121121122211112112222121221122112211122122111222111111111111111111", "positions_angstrom": [[7.874, 2.797, 9.755], [5.072, 6.774, 6.545], [5.034, 6.614, 10.086], [8.795, 4.106, 11.781], [1.733, 8.17, 11.787], [7.881, 7.636, 6.208], [1.552, 8.604, 6.55], [6.88, 8.088, 10.998], [3.993, 5.404, 9.923], [4.148, 9.952, 6.383], [8.88, 0.096, 13.11], [2.741, 5.806, 10.827], [2.979, 3.093, 6.452], [4.054, 2.07, 12.416], [3.766, 5.393, 8.275], [9.77, 1.144, 8.64], [4.413, 2.364, 6.684], [6.257, 8.836, 12.368], [8.202, 1.289, 9.043], [4.579, 4.046, 10.665], [1.189, 4.68, 8.034], [5.832, 3.13, 6.376], [2.328, 0.073, 12.361], [2.469, 7.542, 7.415], [9.342, 5.638, 5.487], [1.432, 6.599, 11.405], [3.834, 0.535, 11.917], [9.357, 4.074, 5.933], [6.7, 7.83, 8.4], [0.802, 9.751, 7.414], [0.636, 6.804, 9.979], [0.252, 5.694, 8.895], [4.373, 0.968, 5.836], [9.897, 6.681, 7.895], [2.63, 5.498, 5.952], [7.465, 5.628, 9.97], [3.447, 0.871, 8.837], [8.7, 1.503, 12.282], [0.718, 9.955, 10.105], [8.696, 3.435, 14.12], [0.688, 5.8, 12.514], [7.42, 2.819, 6.656], [1.883, 1.278, 8.654], [6.302, 3.254, 12.628], [0.444, 3.66, 5.846], [4.423, 2.023, 8.272], [1.805, 4.212, 6.577], [0.62, 0.262, 8.653], [7.609, 9.634, 12.821], [3.784, 10.035, 7.975], [9.432, 7.019, 6.354], [6.34, 7.835, 6.822], [5.114, 10.065, 12.241], [9.83, 4.586, 9.57], [6.554, 7.0, 9.83], [4.177, 4.669, 13.283], [8.34, 2.939, 5.247], [7.462, 1.465, 7.589], [5.666, 7.712, 13.306], [3.845, 0.556, 10.327], [7.015, 3.649, 14.094], [8.411, 4.27, 10.21], [4.741, 3.577, 12.249], [3.541, 6.37, 7.0], [8.438, 3.956, 7.332], [7.674, 0.111, 9.906], [2.795, 9.296, 5.678], [9.458, 2.92, 12.72], [5.598, 9.187, 6.258], [10.257, 9.873, 12.518], [0.24, 7.899, 5.811], [1.137, 9.652, 11.673], [8.195, 3.185, 21.662], [1.219, 8.201, 16.756], [2.938, 6.845, 19.598], [2.881, 6.819, 14.707], [8.194, 10.186, 21.662], [4.356, 1.432, 22.159], [9.321, 4.946, 19.923], [1.691, 6.681, 23.254], [8.239, 1.434, 23.619], [10.723, 6.683, 21.86], [10.722, 3.182, 21.862], [8.522, 1.925, 16.047], [2.986, 4.931, 23.63], [1.691, 3.181, 23.254], [4.289, 8.399, 20.068], [0.668, 5.416, 16.166], [1.118, 3.466, 18.82], [8.238, 4.933, 23.617], [6.946, 3.18, 23.249], [9.213, 6.672, 17.977], [9.608, 4.932, 22.146], [2.96, 2.965, 19.468], [5.354, 4.719, 18.088], [8.116, 10.398, 19.364], [0.545, 1.431, 23.675], [2.013, 1.081, 18.794], [9.158, 8.321, 20.022], [5.799, 1.43, 23.68], [3.866, 4.967, 19.86], [10.064, 10.098, 18.358], [1.692, 10.18, 23.255], [0.544, 4.932, 23.676], [2.945, 6.684, 21.673], [6.801, 5.237, 14.206], [10.391, 4.923, 18.126], [6.707, 3.373, 17.804], [7.825, 3.11, 19.477], [10.721, 10.181, 21.863], [0.478, 2.674, 12.948], [4.137, 1.396, 20.09], [5.469, 10.181, 21.867], [6.945, 6.68, 23.248], [2.986, 1.434, 23.631], [5.798, 8.43, 23.68], [3.236, 10.158, 19.55], [9.609, 1.432, 22.147], [9.45, 1.588, 19.945], [2.944, 3.186, 21.671], [8.196, 6.685, 21.662], [7.905, 6.523, 19.567], [3.995, 3.219, 17.9], [2.986, 8.433, 23.628], [4.358, 8.431, 22.157], [7.996, 0.797, 17.478], [4.99, 6.179, 14.53], [5.798, 4.931, 23.68], [8.238, 8.432, 23.616], [4.356, 9.857, 17.843], [10.607, 8.216, 18.56], [10.668, 1.598, 18.248], [0.544, 8.43, 23.676], [5.469, 3.181, 21.867], [5.666, 8.065, 16.039], [6.946, 10.18, 23.249], [9.609, 8.431, 22.146], [6.255, 6.667, 18.364], [6.886, 1.379, 19.78], [6.802, 9.02, 18.639], [5.47, 6.68, 21.865], [4.356, 4.931, 22.158], [2.944, 10.187, 21.672], [1.175, 6.298, 18.898], [9.101, 5.943, 13.469], [1.9, 4.258, 13.491], [8.994, 0.476, 14.643], [6.76, 4.826, 19.865], [1.252, 6.981, 15.462], [8.959, 8.875, 10.228], [0.951, 0.997, 14.442], [5.337, 8.268, 17.717], [3.852, 7.127, 17.836], [9.211, 3.271, 17.772], [6.638, 1.36, 11.383], [5.559, 1.44, 17.633], [1.777, 8.678, 19.564], [5.006, 5.305, 16.221], [6.691, 2.536, 15.193], [10.569, 1.751, 16.307], [10.551, 7.566, 14.402]]}, "run_times": ["melt and quench of 2 cells with the learned potential PET-MAD, 64 runs (161 atoms): 1,928 to 7,036 s each on 4 vCPUs (AMD EPYC, Intel Xeon).", "r²SCAN relaxation, 127 runs (161 atoms): 103 to 718 s each on 16 vCPUs (AMD EPYC, Intel Xeon).", "HSE06 single point, 4 runs (161 atoms): 745 to 790 s each on 16 vCPUs (AMD EPYC, Intel Xeon)."]}